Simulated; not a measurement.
{"formula": "ZnGeP2", "space_group": "I-42d", "property": "the electronic and static permittivities, Born charges and optical vibrations at Γ", "method": {"name": "the dielectric response, starting from the crystal as relaxed in r²SCAN", "program": "our DFT code", "run_in": "r²SCAN", "as_run": ["Our DFT code calculated the response to a field and the vibrations at Γ by perturbation theory in r²SCAN, for the relaxed crystal. The k-mesh may be coarse for the vibrations. It wasn't refined further, since a small error in their forces would change the static permittivity by under 4%."], "by_quantity": ["birefringence: r²SCAN, of the electrons alone, at long wavelengths; in size", "refractive index: r²SCAN, of the electrons alone, at long wavelengths"], "in_general": "Perturbation theory gives the electronic permittivity and, except in most magnets, the Born charges. Where it can't take the ground state's functional, another stands in. Harmonic vibrations give the ions' part. Against measurements, r²SCAN's electronic permittivity was typically 5% off (HSE06's 2%), at worst 31% high or 66% low, and the top frequency 3%. Across 120 crystals, r²SCAN's static permittivity was typically 4% off below 20, and 21% above. Our DFT code gives the electrons' response and force constants. A repeat uses VASP. Our own scripts take slopes where runs give only forces or Berry phases, impose symmetry and sum rules, find the modes, and apply Gonze and Lee's formulas."}, "notes": ["Our DFT code calculated the response to a field and the vibrations at Γ by perturbation theory in r²SCAN, for the relaxed crystal. The k-mesh may be coarse for the vibrations. It wasn't refined further, since a small error in their forces would change the static permittivity by under 4%."], "values": {"electronic_permittivity": 10.57, "static_permittivity": 12.2, "refractive_index": 3.251, "birefringence": 0.04, "lowest_optical_vibration_at_Γ_in_cm⁻¹": 102, "highest_vibration_at_Γ_without_the_longitudinal_shift_in_cm⁻¹": 394, "highest_vibration_at_Γ_with_the_longitudinal_shift_in_cm⁻¹": 401}, "structure": {"cell": {"a": 5.447, "c": 10.73}, "sites": [["Zn", "4a", 0, 0, 0], ["Ge", "4b", 0, 0, 0.5], ["P", "8d", 0.2542, 0.25, 0.125]], "relaxed_in": "r²SCAN", "starting_structure": "a measured one from the Crystallography Open Database"}, "notes_on_the_results": {"notes": ["Electronic permittivity ε∞, with the ions held: 10.48 in the plane of a and b and 10.74 along c, with a mean of 10.57. Well below the gap and above the vibrations, the mean gives a refractive index of 3.251, and the birefringence is 0.040, with the higher index for a field along c.", "Born charges in e, as means over directions: Zn +1.59, Ge +2.12, P −1.85.", "Static permittivity, with the ions free and the cell held: 12.1 in the plane of a and b and 12.4 along c, with a mean of 12.2. Of the 1.63 that the ions add to the mean, 0.45 comes from the vibration at 339 cm⁻¹ (kinetic energy 74% P and 18% Zn), 0.39 from that at 362 cm⁻¹ (72% P and 24% Ge) and 0.39 from that at 376 cm⁻¹ (74% P and 25% Ge). The lowest vibration that adds 0.1 or more is at 328 cm⁻¹ (81% P and 19% Zn), and adds 0.23. The polar vibrations' mean frequency, weighted by what each adds and taken over inverse squares, is 340 cm⁻¹. That leaves out those under 204 cm⁻¹, which together add only 0.02.", "Optical vibrations at Γ, without the longitudinal shift, in cm⁻¹: 102* (×2), 124*, 126, 146* (×2), 204* (×2), 245, 322, 326, 328* (×2), 339*, 362* (×2), 363, 376* (×2), 384, 394*. Those marked * are infrared-active. The lowest one's kinetic energy is 62% Zn, 20% P and 18% Ge, and the highest one's 82% P and 17% Ge. With the field that a long polar wave brings, the highest frequency in any direction is 401 cm⁻¹, and that vibration's kinetic energy is 78% P and 22% Ge."]}, "run_times": {"this_calculation": ["Our DFT code, r²SCAN DFPT Γ-point phonons, permittivity and Born charges with their ground state (8 atoms, 5×5×5 k-mesh, 6×6×6 k-mesh for the field's response in a reduced basis, 10×10×10 k-mesh for the sum of the electric susceptibility): 2.2 min on 16 vCPUs (Intel Xeon)."]}}